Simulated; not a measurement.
{"formula": "PdSbS", "space_group": "P2_13", "property": "plasma frequency and Fermi velocity", "method": {"name": "r²SCAN", "program": "The DFT code and BoltzTraP2 26.3.1", "known_error": "In our tests on 28 metals, its plasma frequencies missed the measured ones by 13% in the median and were mostly too high, most of all in the magnets Fe and FeSn, at 1.7 and 2.6 times the measured."}, "notes": ["BoltzTraP2 interpolated the bands from 60 irreducible k-points. The sums over the Fermi surface are at 300 K, without spin–orbit coupling. The plasma frequency is Drude's, unscreened. All electrons are taken to have one mean free path λ, which isn't calculated. Correlations that make electrons heavier are left out."], "structure": {"cell": {"a": 6.244}, "sites": [["Pd", "4a", 0.0083, 0.0083, 0.0083], ["Sb", "4a", 0.3812, 0.3812, 0.3812], ["S", "4a", 0.6114, 0.6114, 0.6114]], "relaxed_in": "r²SCAN", "starting_structure": "a calculated one from the Materials Project"}, "values": {"plasma_frequency_eV": 2.44, "rms_fermi_velocity_1e5_m_per_s": 3.61, "resistivity_times_mean_free_path_1e-16_ohm_m2": 34.0}, "ground_state": {"method": "r²SCAN", "program": "dft", "energy_above_hull_meV_per_atom": 0, "magnetic_order": "none"}, "run_times": {"this_property": ["r²SCAN single point with band energies (12 atoms, 250 k-points, bands at 35 k-points): 33 s on 4 vCPUs (Intel Xeon).", "r²SCAN single point with band energies, 2 runs (12 atoms, 250 k-points): 10 s (bands at 60 k-points) and 33 s (bands at 320 k-points) on 16 vCPUs (AMD EPYC).", "BoltzTraP2, band interpolation and Boltzmann transport, 2 runs (12 atoms, 4 bands): 2 s (35 irreducible k-points) and 2 s (60 irreducible k-points) on 4 vCPUs (Intel Xeon).", "Together these used 14 vCPU-minutes."]}}